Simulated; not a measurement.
{"formula": "HfZr4N", "space_group": "C2/c", "property": "vacancy", "of": {"defect": "Hf vacancy", "charge": 0}, "method": {"name": "r²SCAN supercell, relaxed in a fixed cell", "program": "dft", "known_error": "In 25 pure metals the vacancy's energy was 0.3 eV from the measured one on average and up to 1.1 eV off; no alloy or metallic compound was checked, and of magnetic compounds only two oxides, whose O vacancies were 0.3 and 0.9 eV too high."}, "notes": ["It is in a supercell of 72 atoms that repeats every 11.8 Å.", "In the compound the chemical potential of Hf is at most its element's, and wherever it is lower, the vacancy costs less by as much.", "The values leave out spin–orbit coupling."], "caution": "Some of these results are doubtful; see the notes after them.", "structure": {"cell": {"a": 14.256, "b": 5.655, "c": 6.122, "beta": 104.21}, "sites": [["Hf", "4e", 0, 0.0834, 0.25], ["Zr", "8f", 0.1019, 0.4111, 0.952], ["Zr", "8f", 0.2033, 0.0747, 0.6575], ["N", "4c", 0.25, 0.25, 0]], "relaxed_in": "r²SCAN", "starting_structure": "a calculated one from the Alexandria database"}, "values": {"formation_energy_with_its_atom_put_in_its_element_eV": 2.79, "the_same_with_no_atom_moved_eV": 3.02, "element_as": "hcp Hf (space group P6_3/mmc)", "change_of_net_moment_muB": null}, "ground_state": {"method": "r²SCAN", "program": "dft", "energy_above_hull_meV_per_atom": 34, "magnetic_order": "none"}, "notes_on_the_results": {"notes": ["Relaxing moves the nearest atoms: 10 Zr by 0.01 Å outwards on average; 2 Hf by 0.10 Å outwards.", "A learned potential (PET-OMat) gave DFT its first guess, and found no other low minimum by pushing the atoms around this vacancy.", "It came out with a moment of 0.9 μB, which isn't settled, since r²SCAN gives false moments to some non-magnetic metals."]}, "run_times": {"this_property": ["The learned potential PET-OMat, relaxations of a supercell with a vacancy (71 atoms, 1 defect position): 36 s on 16 vCPUs (AMD EPYC).", "r²SCAN relaxation in a fixed cell, 3 runs (12 k-points): from 43 s (72 atoms, 5 steps) to 3.5 min (71 atoms, spin-polarised, 4 steps) on 16 vCPUs, summing to 6.2 min.", "r²SCAN single point, 5 runs: from 69 s (12 atoms, 600 k-points) to 29 min (71 atoms, 100 k-points, spin-polarised) on 16 vCPUs (Intel Xeon), summing to 43 min.", "r²SCAN single point (12 atoms, 72 k-points): 18 s on 4 vCPUs (Intel Xeon).", "Together these used 13 vCPU-hours.", "Its runs, timed or not, include those on the perfect crystal, but not any shared ones behind its element's energy."]}}